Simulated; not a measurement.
{"film": "amorphous Ga₂O₃", "defect": "one H in an oxygen vacancy", "method": "Plane-wave PAW DFT in VASP 6.6.1, with the potentials In_d, Ga_d_GW, Zn, O and H, at 450 eV, in a periodic amorphous cell of about 72 metal atoms, made self-consistent at the one k-point (¼, ¼, ¼). Each run begins with a rough one in PBEsol, which in a charged cell gives a BRMIX warning, as it starts from neutral atoms. Every run is a single point at a structure that r²SCAN relaxed in our DFT code, in a cell that a learned potential had quenched. A defect's structure is a minimum from a search about one site. It needn't be the lowest there, nor its charge the stable one. The cell has one defect for about 100 O, and a uniform background cancels any charge. Its O are matched to the perfect film's by the least movement, which also names any vacant site, and a distance from the defect is from the nearest of that site and its H. r²SCAN and LAK are meta-GGAs, and HSE06 is a screened hybrid. A hyperfine coupling, as ESR or ENDOR sees it, is between the cell's one unpaired electron and a nucleus, with the atoms at rest, scalar relativity and no spin–orbit coupling. It has an isotropic (Fermi contact) part and a dipolar one, and its principal values include both. The core's polarisation is included for O, and left out for the metals. The nuclear g-factors are 5.586 for ¹H, −0.758 for ¹⁷O, 1.231 for ¹¹⁵In, 1.344 for ⁶⁹Ga and 0.350 for ⁶⁷Zn, from PySCF's table. An atom's spin is that within its own sphere, so the atoms' spins add up to less than one, and H's small sphere holds only about 37% of a neutral H atom's. The spread is the share of the atoms over which the spin lies, by the participation ratio of their spins' sizes. The pattern's standard deviation is that in field of all the ESR lines together, resolved splittings included, from the couplings of all the cell's In, Ga and H, taken as those isotopes, over all directions, at a g of 2 and in a much greater field. It isn't one line's width, and where one nucleus gives most of it, ESR may see separate lines. In, Ga and Zn count as bonded to O within 2.65, 2.35 and 2.5 Å, and to H within 2.45, 2.2 and 2.25, and H to O within 1.3.", "film's_making": "The film is modelled by 8 cubic, periodic and stoichiometric cells of 180 atoms, with no surface and no hydrogen of their own. A learned potential cooled each from a melt, at 10 K/ps from 1,900 to 700 K, at no pressure. r²SCAN relaxed the cells to zero pressure, though a cube keeps a shear stress of about 1 GPa, and aged them: it put a vacancy (neutral, and +2) or a proton at each O, or a hydride beside each metal atom, relaxed, undid that and relaxed again, and kept any form that was over 0.04 eV lower with no O–O or metal–metal bond. A wider search can still find lower ones. A sputtered or ALD film isn't made so, and its structure may differ.", "known_errors": "Such a form is almost never the stable one, and many sites have none. Of about 2,100, 99% lay over the mean of the two neighbouring charges in HSE06, and a neutral H atom by 1.7 to 3.2 eV. In eight small radicals in r²SCAN, each element's largest principal values were on average within 3% of those of PySCF with all electrons. In another, whose spin lies in a p orbital of O, r²SCAN's isotropic part there was 50% too large, and HSE06's 4%. At a Zn with spin in its d shell, the core's term that is left out can exceed the isotropic coupling. In six defects' cells in r²SCAN, four k-points moved the largest isotropic coupling by at most 3%, though in three the gap closed, so a larger cell, which wasn't tried, might not hold the electron so. LAK's and HSE06's values are at r²SCAN's structure, and would differ at their own. No second code has repeated a film.", "lab_check": "Against the largest principal values at ten nuclei, of interstitial Zn in ZnSe, H in CaF₂, muonium in MgO and the radicals ZnH, GaO and InO, HSE06's median miss was 5%, with eight within 30%, which passes our bars of 15% and three quarters. r²SCAN's was 5%, and LAK's 6%. But the only Ga and In among them, in GaO and InO, were 46 and 68% too small in HSE06, 30 and 44% in r²SCAN, and 10 and 12% in LAK. We found no measured coupling of a vacancy, or in a film.", "series": "Hyperfine couplings: single H atoms in oxygen vacancies in amorphous Ga₂O₃", "cell": {"name": "cell 5, site 112", "atoms_with_no_defect": "Ga72 O108", "side_Å": 12.87, "film's_density_g/cm³": 5.26}, "charge": "0", "hydrogen_is": "H on metal", "metals_about_the_vacant_site_in_the_perfect_film": "Ga3", "atoms_within_4_Å_of_the_defect_or_described_below,_by_their_numbers_in_this_cell,_xyz_in_Å": "the vacant site: -0.91 0.07 0.12; H 179: 0.00 0.00 0.00; Ga 11: 0.37 1.51 0.05; Ga 19: -2.43 -0.27 0.83; O 141: -1.11 1.58 -1.75; Ga 56: -1.81 -0.12 -2.19; O 77: -3.09 -0.65 -0.91; O 91: 0.99 1.54 1.92; O 148: -0.26 -1.18 -2.39; O 109: -2.39 -2.04 1.35; O 84: 2.24 -1.58 -0.97; O 146: 1.98 2.04 -0.75; Ga 23: 0.71 -2.55 -1.57; O 157: -0.50 3.15 0.34; O 156: 2.20 -1.19 1.88; Ga 38: -2.09 2.98 -0.76; Ga 32: -0.86 -3.05 1.33; O 145: -3.75 0.41 1.97; Ga 45: 2.55 0.53 2.22; O 178: 0.16 -3.45 -0.08; O 79: -3.72 2.02 -1.45; O 163: 2.22 0.38 -3.08; Ga 10: 0.65 -0.25 -3.79; Ga 58: 3.15 -2.26 0.54; Ga 33: -5.17 -0.61 2.68; Ga 65: -3.73 -3.42 1.42", "electrons": "one more than O²⁻, OH⁻, H⁻ and H₂ need", "spin's_spread": {"r²SCAN": 0.02, "LAK": 0.02, "HSE06": 0.018}, "atom_with_the_most_spin_in_its_sphere": {"r²SCAN": "Ga 19", "LAK": "Ga 19", "HSE06": "Ga 19"}, "nuclei,_which_are_any_H_and_the_atoms_with_the_most_spin_or_contact_density": [{"nucleus": "¹H of atom 179", "neighbours_(and_how_many_O_each_metal_has)": "Ga at 1.55 Å (4 O); nearest O at 2.61 and 2.65 Å", "spin_in_s,_p_and_d": {"r²SCAN": "0.029 0.002 0.000", "LAK": "0.029 0.002 0.000", "HSE06": "0.026 0.002 0.000"}, "isotropic_coupling_MHz": {"r²SCAN": 116, "LAK": 115, "HSE06": 101}, "principal_values_MHz": {"r²SCAN": [109, 111, 127], "LAK": [109, 111, 126], "HSE06": [94, 97, 112]}}, {"nucleus": "⁶⁹Ga of atom 19", "neighbours": "O at 1.84, 1.87 and 1.90 Å; nearest metal Ga at 3.07 Å", "from_the_defect_Å": 1.71, "in_the_perfect_film": "O at 1.80, 1.82, 1.82 and 1.85 Å; nearest metal Ga at 2.85 Å", "moved_from_there_Å": 0.16, "spin_in_s,_p_and_d": {"r²SCAN": "0.201 0.145 -0.004", "LAK": "0.208 0.144 -0.006", "HSE06": "0.205 0.143 0.000"}, "isotropic_coupling_MHz": {"r²SCAN": 3974, "LAK": 4187, "HSE06": 4023}, "principal_values_MHz": {"r²SCAN": [3888, 3888, 4145], "LAK": [4096, 4097, 4367], "HSE06": [3936, 3937, 4197]}}, {"nucleus": "¹⁷O of atom 145", "neighbours_(and_how_many_O_each_metal_has)": "Ga at 1.87 Å (3 O), Ga at 1.88 Å (4 O), Ga at 1.89 Å (4 O)", "from_the_defect_Å": 3.4, "in_the_perfect_film": "Ga at 1.82 Å (4 O), Ga at 1.89 Å (4 O), Ga at 1.93 Å (4 O)", "moved_from_there_Å": 0.11, "spin_in_s,_p_and_d": {"r²SCAN": "0.009 0.052 0.000", "LAK": "0.009 0.056 0.000", "HSE06": "0.010 0.050 0.000"}, "isotropic_coupling_MHz": {"r²SCAN": -85, "LAK": -85, "HSE06": -86}, "principal_values_MHz": {"r²SCAN": [-74, -74, -107], "LAK": [-74, -74, -106], "HSE06": [-75, -76, -108]}}, {"nucleus": "¹⁷O of atom 77", "neighbours_(and_how_many_O_each_metal_has)": "Ga at 1.89 Å (4 O), Ga at 1.89 Å (4 O), Ga at 1.90 Å (3 O)", "from_the_defect_Å": 2.52, "in_the_perfect_film": "Ga at 1.85 Å (4 O), Ga at 1.86 Å (4 O), Ga at 1.92 Å (5 O)", "moved_from_there_Å": 0.12, "spin_in_s,_p_and_d": {"r²SCAN": "0.007 0.044 0.000", "LAK": "0.007 0.046 0.000", "HSE06": "0.007 0.043 0.000"}, "isotropic_coupling_MHz": {"r²SCAN": -66.4, "LAK": -67.4, "HSE06": -66.5}, "principal_values_MHz": {"r²SCAN": [-56.9, -57.4, -84.9], "LAK": [-58.4, -58.6, -85.3], "HSE06": [-56.9, -57.6, -84.9]}}, {"nucleus": "⁶⁹Ga of atom 11", "neighbours": "O at 1.88, 1.88, 1.96 and 2.34 Å; H at 1.55 Å; nearest metal Ga at 2.99 Å", "from_the_defect_Å": 1.55, "in_the_perfect_film": "O at 1.87, 1.87, 1.88, 1.95 and 2.25 Å; nearest metal Ga at 2.90 Å", "moved_from_there_Å": 0.18, "spin_in_s,_p_and_d": {"r²SCAN": "0.017 0.017 0.007", "LAK": "0.017 0.017 0.007", "HSE06": "0.016 0.016 0.007"}, "isotropic_coupling_MHz": {"r²SCAN": 346, "LAK": 340, "HSE06": 321}, "principal_values_MHz": {"r²SCAN": [331, 332, 374], "LAK": [324, 326, 370], "HSE06": [307, 307, 348]}}, {"nucleus": "⁶⁹Ga of atom 33", "neighbours": "O at 1.85, 1.85, 1.88 and 1.89 Å; nearest metal Ga at 2.97 Å", "from_the_defect_Å": 5.01, "in_the_perfect_film": "O at 1.84, 1.87, 1.89 and 1.93 Å; nearest metal Ga at 2.97 Å", "moved_from_there_Å": 0.06, "spin_in_s,_p_and_d": {"r²SCAN": "0.006 0.004 0.002", "LAK": "0.006 0.004 0.002", "HSE06": "0.005 0.005 0.002"}, "isotropic_coupling_MHz": {"r²SCAN": 122, "LAK": 108, "HSE06": 105}, "principal_values_MHz": {"r²SCAN": [118, 119, 129], "LAK": [104, 105, 116], "HSE06": [101, 101, 112]}}, {"nucleus": "⁶⁹Ga of atom 65", "neighbours": "O at 1.87, 1.90, 1.93, 1.96 and 1.99 Å; nearest metal Ga at 2.90 Å", "from_the_defect_Å": 4.67, "in_the_perfect_film": "O at 1.87, 1.88, 1.92, 1.98 and 1.99 Å; nearest metal Ga at 2.92 Å", "moved_from_there_Å": 0.03, "spin_in_s,_p_and_d": {"r²SCAN": "0.005 0.004 0.001", "LAK": "0.005 0.004 0.001", "HSE06": "0.005 0.004 0.001"}, "isotropic_coupling_MHz": {"r²SCAN": 103, "LAK": 94, "HSE06": 88}, "principal_values_MHz": {"r²SCAN": [100, 101, 109], "LAK": [91, 91, 100], "HSE06": [85, 85, 93]}}], "ESR_pattern's_standard_deviation_mT": {"whole": {"r²SCAN": 159.6, "LAK": 168.0, "HSE06": 161.4}, "without_the_nucleus_that_adds_most": {"r²SCAN": 15.7, "LAK": 15.2, "HSE06": 14.3}}, "run_times": ["r²SCAN single point with spin, and hyperfine couplings, in VASP (180 atoms): 1,532 s on 16 vCPUs (Intel Xeon).", "LAK single point with spin, and hyperfine couplings, in VASP (180 atoms): 1,957 s on 16 vCPUs (AMD EPYC).", "HSE06 single point with spin, and hyperfine couplings, in VASP (180 atoms): 2,252 s on 32 vCPUs (Intel Xeon)."]}